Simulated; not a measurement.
{"formula": "Na5PuS5", "space_group": "C2/m", "property": "electric field gradients and quadrupole couplings", "method": {"name": "r²SCAN", "program": "dft", "known_error": "In our tests on 74 crystals, none a known magnet or with a U, 83 quadrupole couplings lay typically 10% from the measured ones, but small ones can be far off, and in four salts with nearly degenerate d orbitals Fe's Mössbauer splittings were mostly 1.6 to 3 times too large."}, "notes": ["The gradients are for atoms at rest. Vzz is the tensor's principal value of largest size. A coupling is the size of eQVzz/h, for the isotope's tabulated quadrupole moment Q (Stone, IAEA, INDC(NDS)-0833, 2021). A site's number counts its element's sites in the structure's order.", "Spin–orbit coupling is left out, which can move the gradients at and beside Pu. In our tests it moved some heavy elements' by next to nothing, and Bi's in Bi₂Se₃ by over half.", "The gradients are those of the magnetic state, whose order, uneven filling of the orbitals or slight distortion can give a site a gradient or an asymmetry that the structure's symmetry forbids. Where it makes a site's atoms differ, the largest is given. An NQR line leaves out the hyperfine field of that order, which would split it.", "The remaining notes are on the crystal's structure and ground state.", "A partly filled 5f shell has several states in r²SCAN, and a calculation can end in one that is up to 0.1 eV per atom above the lowest, with another gap and another ranking of the magnetic orders.", "r²SCAN puts the filled 5f levels of plutonium too high and the empty ones too low, so the real gap may be much wider than r²SCAN's.", "r²SCAN can choose the wrong magnetic order, or give one to a crystal that really has none."], "caution": "Some of these results are doubtful; see the notes after them.", "structure": {"cell": {"a": 13.073, "b": 5.469, "c": 7.853, "beta": 108.44}, "sites": [["Na", "2a", 0, 0, 0], ["Na", "4i", 0.3086, 0, 0.1775], ["Na", "4i", 0.3193, 0, 0.6406], ["Pu", "2c", 0, 0, 0.5], ["S", "2d", 0, 0.5, 0.5], ["S", "4i", 0.142, 0, 0.3328], ["S", "4i", 0.1532, 0, 0.8114]], "relaxed_in": "r²SCAN", "starting_structure": "a calculated one from the Alexandria database"}, "values": {"sites": {"Na1": {"Vzz_1e21_V_per_m2": 2.52, "asymmetry": 0.43, "Vzz_axis": "along b", "isotope": "23Na", "quadrupole_coupling_size_MHz": 6.33, "highest_NQR_line_MHz": 3.26}, "Na2": {"Vzz_1e21_V_per_m2": -1.04, "asymmetry": 0.89, "Vzz_axis": "along b (towards a neighbouring S)", "isotope": "23Na", "quadrupole_coupling_size_MHz": 2.62, "highest_NQR_line_MHz": 1.48}, "Na3": {"Vzz_1e21_V_per_m2": 0.92, "asymmetry": 0.47, "Vzz_axis": "at 23° to its shortest bond (to S)", "isotope": "23Na", "quadrupole_coupling_size_MHz": 2.32, "highest_NQR_line_MHz": 1.2}, "Pu": {"Vzz_1e21_V_per_m2": null}, "S1": {"Vzz_1e21_V_per_m2": 5.09, "asymmetry": 0.12, "isotope": "33S", "quadrupole_coupling_size_MHz": 8.54, "highest_NQR_line_MHz": 4.28}, "S2": {"Vzz_1e21_V_per_m2": 4.02, "asymmetry": 0.38, "isotope": "33S", "quadrupole_coupling_size_MHz": 6.74, "highest_NQR_line_MHz": 3.45}, "S3": {"Vzz_1e21_V_per_m2": 4.28, "asymmetry": 0.16, "isotope": "33S", "quadrupole_coupling_size_MHz": 7.18, "highest_NQR_line_MHz": 3.6}}}, "ground_state": {"method": "r²SCAN", "program": "dft", "energy_above_hull_meV_per_atom": 71, "magnetic_order": "antiferromagnetic"}, "notes_on_the_results": {"notes": ["In 10²¹ V/m², Vzz comes out as +19.6 (asymmetry 0.28) at Pu. That isn't given as a value, since the f shell may be partly filled, and this calculation can't be relied on for which of its orbitals are filled.", "Where the asymmetry is near 1, Vzz's sign and axis say little.", "The remaining notes are on the crystal's structure and ground state.", "The ground state's moments on plutonium are the spins alone, without the orbital moments that spin–orbit coupling brings. The real moments on plutonium, and their order, may be quite different, or they may vanish."]}, "run_times": {"this_property": ["r²SCAN single point with electric field gradients (22 atoms, 90 k-points, spin-polarised): 3.1 min on 16 vCPUs (Intel Xeon)."]}}